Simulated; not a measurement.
{"formula": "MgZrWO6", "space_group": "P4_2nm", "property": "band gap under pressure", "method": {"name": "r²SCAN, from cells of slightly less and more volume with the shape and atoms relaxed, at 0 K", "program": "dft", "known_error": "In our tests of r²SCAN on nine mostly stiff crystals without moments, the gap's dE/d ln V was on average 1.0 eV from the measured one and its dE/dP 7 meV per GPa, though a soft crystal's error per GPa can be many times that."}, "notes": ["The slopes leave out spin–orbit coupling, which can change them.", "The remaining notes are on the crystal's structure and ground state.", "The gap in r²SCAN is typically 20 to 30% too narrow, by our tests."], "caution": "Some of these results are doubtful; see the notes after them.", "values": {"gap_slope_with_pressure_meV_per_GPa": null, "gap_slope_with_log_volume_eV": null, "least_direct_gap_slope_with_log_volume_eV": -3.09, "hydrostatic_bulk_modulus_GPa": 179}, "structure": {"cell": {"a": 4.75, "c": 9.275}, "sites": [["Mg", "2a", 0, 0, 0], ["Zr", "2a", 0, 0, 0.3316], ["W", "2a", 0, 0, 0.667], ["O", "4c", 0.1906, 0.1906, 0.5149], ["O", "4c", 0.1908, 0.1908, 0.8217], ["O", "4c", 0.2126, 0.2126, 0.1691]], "relaxed_in": "r²SCAN", "starting_structure": "a calculated one from the Alexandria database"}, "ground_state": {"method": "r²SCAN", "program": "dft", "energy_above_hull_meV_per_atom": 73, "band_gap_eV": 2.87, "band_gap_with_spin_orbit_eV": 2.83, "magnetic_order": "none"}, "notes_on_the_results": {"notes": ["With 2% less and more volume (steps of 0.02 in ln V), and the shape and atoms relaxed, the pressure changes by +3.75 and −3.42 GPa, which is a bulk modulus of 179 GPa. Each 1% of volume changes a by 0.38% and c by 0.24%.", "The r²SCAN gap changes by +52 meV when squeezed and by −61 meV when stretched. Those make no single slope, as the bottom of the conduction bands moves to another k-point when squeezed. The squeezed side alone gives a dE/d ln V of −2.59 eV and the stretched side −3.07, and neither counts as a result.", "The least direct gap changes by +62 meV when squeezed and by −61 meV when stretched, so its dE/d ln V is −3.09 eV and its dE/dP is 17.3 meV per GPa."]}, "run_times": {"this_property": ["r²SCAN relaxation in a fixed cell, 5 runs (18 atoms, 192 k-points): from 13 s (3 steps) to 20 s (6 steps) on 16 vCPUs (AMD EPYC), summing to 82 s.", "r²SCAN single point with band energies, 3 runs (18 atoms, 75 k-points): from 19 s (bands at 31 k-points) to 20 s (bands at 30 k-points) on 4 vCPUs (AMD EPYC), summing to 58 s.", "Together these used 26 vCPU-minutes."]}}